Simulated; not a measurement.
{"formula": "C16H18BrNO4", "space_group": "P2_1", "property": "orbital make-up of the electronic states", "method": {"name": "r²SCAN+rVV10, with Löwdin's projections of the states", "program": "our DFT code", "known_error": "In our tests on 61 crystals, our DFT code and VASP agreed within 0.05 eV on a centre and 1 point on a share nine times in ten, but another choice of orbitals often changes a share by 10 to 60% of itself, and typically moves a centre by 0.1 eV, or by 0.3 for an early metal's d and 0.7 for a metal's p."}, "notes": ["Our DFT code projects the states on free atoms' orbitals, made orthogonal by Löwdin's method, and our own script averages over energy, so counts and shares are approximate.", "A shell's centre is the mean energy of the middle 80% of its filled states, over all its element's atoms, and its marks are the means around their 10% and 90% points. Its count includes its share of the bonds, so a formally empty shell has one too.", "What a shell has below the lowest energy that is counted, as in the 2s bands of N, O and F, is left out, so its count can be short.", "Energies are from the valence-band top, and states are counted down to −12 eV. A shell may have gaps between its marks, so its centre is a mean and needn't be a level. Weight in a distant band can pull a mark far out, and the centre too.", "The shares of the highest filled and the lowest empty state are means over any states that are degenerate with them. Those within 0.3 eV can differ, since a flatter band nearby can outweigh that state.", "The rest of the states lies in shells that aren't named, such as most elements' outer s, or in no orbital, as between the atoms.", "These states are calculated without spin–orbit coupling, which would split Br 4p.", "The remaining notes are on the crystal's structure and ground state.", "In a crystal of molecules, the gap in r²SCAN+rVV10 was typically 35 to 45% narrower than by G₀W₀ in our tests."], "structure": {"cell": {"a": 7.819, "b": 5.991, "c": 16.76, "beta": 99.35}, "sites": [["C", "2a", 0.0191, 0, 0.1945], ["C", "2a", 0.025, 0.9605, 0.3433], ["C", "2a", 0.0421, 0.1332, 0.3999], ["C", "2a", 0.0812, 0.5503, 0.8915], ["C", "2a", 0.0926, 0.4823, 0.7377], ["C", "2a", 0.1008, 0.3526, 0.9492], ["C", "2a", 0.1214, 0.7656, 0.3623], ["C", "2a", 0.1396, 0.1961, 0.2121], ["C", "2a", 0.1499, 0.1125, 0.4744], ["C", "2a", 0.1982, 0.1529, 0.9206], ["C", "2a", 0.2226, 0.284, 0.7476], ["C", "2a", 0.2295, 0.7417, 0.4361], ["C", "2a", 0.2418, 0.9157, 0.4912], ["C", "2a", 0.359, 0.2246, 0.8914], ["C", "2a", 0.3698, 0.2954, 0.8166], ["C", "2a", 0.4123, 0.3424, 0.2018], ["H", "2a", 0.0279, 0.7956, 0.0425], ["H", "2a", 0.0124, 0.6803, 0.9192], ["H", "2a", 0.0296, 0.787, 0.6141], ["H", "2a", 0.0965, 0.8481, 0.1932], ["H", "2a", 0.1136, 0.6296, 0.3193], ["H", "2a", 0.1155, 0.0708, 0.8703], ["H", "2a", 0.1602, 0.2472, 0.5181], ["H", "2a", 0.1491, 0.1302, 0.7516], ["H", "2a", 0.1684, 0.4101, 1.0079], ["H", "2a", 0.1652, 0.6387, 0.7375], ["H", "2a", 0.2072, 0.6236, 0.8867], ["H", "2a", 0.2276, 0.031, 0.9691], ["H", "2a", 0.2772, 0.2755, 0.6917], ["H", "2a", 0.3032, 0.59, 0.4502], ["H", "2a", 0.3619, 0.4506, 0.1513], ["H", "2a", 0.4179, 0.4357, 0.258], ["H", "2a", 0.4931, 0.3616, 0.8056], ["H", "2a", 0.4611, 0.7779, 0.8051], ["O", "2a", 0.0924, 0.3822, 0.2274], ["O", "2a", 0.3017, 0.1501, 0.2018], ["O", "2a", 0.3434, 0.7652, 0.0687], ["O", "2a", 0.4939, 0.2422, 0.024], ["N", "2a", 0.486, 0.7461, 0.0475], ["Br", "2a", 0.3885, 0.8771, 0.5928]], "relaxed_in": "r²SCAN+rVV10", "starting_structure": "a measured one from the Crystallography Open Database"}, "values": {"filled_shells": {"C 2p": {"electrons_per_atom": 2.8, "centre_eV": -4.5, "lower_mark_eV": -8.9, "upper_mark_eV": -1.1}, "H 1s": {"electrons_per_atom": 0.7, "centre_eV": -4.95, "lower_mark_eV": -9.6, "upper_mark_eV": -2.1}, "O 2p": {"electrons_per_atom": 4.4, "centre_eV": -3.55, "lower_mark_eV": -7.9, "upper_mark_eV": -1.0}, "N 2p": {"electrons_per_atom": 1.9, "centre_eV": -7.69, "lower_mark_eV": -8.9, "upper_mark_eV": -6.0}, "Br 4p": {"electrons_per_atom": 5.1, "centre_eV": -2.08, "lower_mark_eV": -5.2, "upper_mark_eV": -0.6}}, "shares_within_0.3_eV_of_the_valence_band_top_percent": {"C 2p": 71, "Br 4p": 27, "O 2p": 1, "the rest": 1}, "shares_within_0.3_eV_of_the_conduction_band_bottom_percent": {"O 2p": 41, "C 2p": 27, "N 2p": 27, "H 1s": 2, "the rest": 3}, "shares_of_the_highest_filled_state_percent": {"C 2p": 65, "Br 4p": 33, "O 2p": 1, "the rest": 1}, "shares_of_the_lowest_empty_state_percent": {"O 2p": 42, "C 2p": 27, "N 2p": 26, "H 1s": 1, "the rest": 3}}, "ground_state": {"method": "r²SCAN+rVV10", "program": "our DFT code", "energy_above_hull_meV_per_atom": 297, "magnetic_order": "none"}, "notes_on_the_results": {"notes": ["The remaining notes are on the crystal's structure and ground state.", "Its volume ends 7% smaller than in the measured structure from which it began. The calculation leaves out thermal and zero-point expansion."]}, "run_times": {"this_property": ["Our DFT code, r²SCAN+rVV10 single point with density of states (80 atoms, 60 k-points, 280-point k-mesh for the density of states): 8.8 min on 16 vCPUs (Intel Xeon)."]}}